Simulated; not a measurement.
{"formula": "C10H10N2NaO4ReS2", "space_group": "P-1", "property": "band gap", "method": {"name": "HSE06, without phonons or spin–orbit coupling, but for the values that name the coupling", "program": "dft", "known_error": "In our tests on 25 oxides of early transition metals to which it gave 2 to 4 eV, HSE06 missed the measured gap, mostly an edge of absorption, by 0.4 eV on average, and was usually too wide."}, "notes": ["The change that spin–orbit coupling makes to the gap is from HSE06 made self-consistent with it.", "Coordinates of k are in the reciprocal axes of the conventional cell."], "values": {"band_gap_eV": 3.66, "gap_type": "indirect", "valence_top_at": "zone-boundary point k = (0, 0, 0.5)", "conduction_bottom_at": "zone-boundary point k = (0.5, −0.5, 0)", "least_direct_gap_eV": 3.7, "least_direct_gap_at": "zone-boundary point k = (0.5, −0.5, 0)", "band_gap_with_spin_orbit_eV": 3.58, "least_direct_gap_with_spin_orbit_eV": 3.61}, "structure": {"cell": {"a": 7.744, "b": 9.518, "c": 9.922, "alpha": 103.38, "beta": 110.99, "gamma": 99.8}, "sites": [["Na", "2i", 0.2084, 0.1332, 0.1387], ["Re", "2i", 0.395, 0.7986, 0.1696], ["C", "2i", 0.0785, 0.3181, 0.6597], ["C", "2i", 0.1186, 0.3639, 0.8141], ["C", "2i", 0.1531, 0.4126, 0.5942], ["C", "2i", 0.2344, 0.5091, 0.9062], ["C", "2i", 0.2529, 0.4874, 0.152], ["C", "2i", 0.2701, 0.5567, 0.6849], ["C", "2i", 0.2747, 0.0579, 0.4943], ["C", "2i", 0.3084, 0.6042, 0.8387], ["C", "2i", 0.34, 0.5729, 0.32], ["C", "2i", 0.4084, 0.2014, 0.5101], ["O", "2i", 0.1003, 0.965, 0.8827], ["O", "2i", 0.1654, 0.3536, 0.1052], ["O", "2i", 0.2184, 0.8855, 0.1577], ["O", "2i", 0.3912, 0.245, 0.3992], ["N", "2i", 0.2838, 0.5727, 0.0638], ["N", "2i", 0.4551, 0.722, 0.3473], ["H", "2i", -0.0145, 0.2062, 0.5894], ["H", "2i", 0.0588, 0.2886, 0.8623], ["H", "2i", 0.1842, 0.8993, 0.8962], ["H", "2i", 0.1269, 0.0103, 0.8115], ["H", "2i", 0.1194, 0.3755, 0.4735], ["H", "2i", 0.127, 0.0638, 0.44], ["H", "2i", 0.2223, 0.577, 0.3563], ["H", "2i", 0.2911, 0.9637, 0.4178], ["H", "2i", 0.3311, 0.6333, 0.6375], ["H", "2i", 0.426, 0.5089, 0.3805], ["S", "2i", 0.3175, 0.0267, 0.6764], ["S", "2i", 0.4555, 0.7864, 0.9579]], "relaxed_in": "r²SCAN+rVV10", "starting_structure": "a measured one from the Crystallography Open Database"}, "ground_state": {"method": "r²SCAN+rVV10", "program": "dft", "energy_above_hull_meV_per_atom": 172, "band_gap_eV": 2.77, "band_gap_with_spin_orbit_eV": 2.69, "magnetic_order": "none"}, "run_times": {"this_property": ["HSE06 single point with band energies (60 atoms, 18 k-points, bands at 9 k-points): 42 s on 32 vCPUs (AMD EPYC).", "HSE06 single point with band energies (60 atoms, 8 k-points, bands at 2 k-points): 34 s on 16 vCPUs (AMD EPYC).", "HSE06+SOC single point with band energies (60 atoms, 8 k-points, bands at 2 k-points): 2.1 min on 32 vCPUs (AMD EPYC).", "Together these used 1.7 vCPU-hours."]}}